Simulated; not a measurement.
{"formula": "YAgTeS", "space_group": "R-3m", "property": "surface energy and band edges", "of": {"face": "(0 0 0 1)", "termination": "S, with Y at 0.73 Å beneath it as cut"}, "method": {"name": "r²SCAN+rVV10 on a slab, with HSE06 for the band edges that are marked so", "program": "dft", "known_error": "In our tests on ten faces, ionisation energies were on average 0.4 eV off in HSE06 and 0.8 in r²SCAN, and up to 1.1 and 1.7 too low (MgO), and seven faces' affinities 0.3 and 0.4 eV off on average, and up to 0.9 and 1.2; the surface energy is untested."}, "notes": ["The cut breaks 11.5 Y–S (2.78 Å) bonds per nm², for the two new faces together.", "The slab is bare and stoichiometric. A learned potential (PET-OMat) chose its cut and starting positions, from which r²SCAN+rVV10 relaxed it, with its middle held. A reconstruction may have been missed.", "The remaining notes are on the crystal's structure and ground state.", "r²SCAN+rVV10 puts Cu's and Ag's filled d levels too high, so such a compound's gap is typically 0.6 to 1.1 eV too narrow, and can close.", "With spin–orbit coupling a gap in r²SCAN+rVV10 is usually too narrow, so it needn't be nearer the real one than the gap without."], "values": {"surface_energy_J_per_m2": 0.58, "ionisation_energy_eV": 5.69, "electron_affinity_eV": 3.94, "ionisation_energy_hse06_eV": 5.91, "electron_affinity_hse06_eV": 3.67, "gap_at_face_eV": 1.75, "tensile_surface_stress_averaged_over_directions_N_per_m": 3.2, "outer_atoms_move_out_from_slab_middle_A": {"S": 0.13}}, "structure": {"cell": {"a": 4.49, "c": 34.896}, "sites": [["Ag", "6c", 0, 0, 0.1886], ["Y", "6c", 0, 0, 0.3836], ["Te", "6c", 0, 0, 0.1076], ["S", "6c", 0, 0, 0.3039]], "relaxed_in": "r²SCAN+rVV10", "starting_structure": "a calculated one from the Alexandria database", "slab": {"atoms": 16, "thickness_A": 23.3, "surface_cell": {"a": 4.49, "b": 4.49, "gamma": 120.0}}}, "ground_state": {"method": "r²SCAN+rVV10", "program": "dft", "energy_above_hull_meV_per_atom": 28, "magnetic_order": "none"}, "notes_on_the_results": {"notes": ["The values leave out spin–orbit coupling, which takes the crystal's gap from 1.75 to 1.53 eV, and can move both band edges.", "Another cut of this face gives 0.6 J/m²."]}, "run_times": {"this_property": ["The learned potential PET-OMat, first guess at the structure, which DFT may not use (8 atoms): 13 s on 4 vCPUs (AMD EPYC).", "The learned potential PET-OMat, screening and relaxations of candidate slabs, 3 runs (at most 128 atoms): from 17 s (1 face) to 4.2 min (13 faces) on 16 vCPUs, summing to 5.2 min.", "r²SCAN+rVV10 relaxation in a fixed cell, 6 runs (cell with vacuum): from 6 s (16 atoms, 16 k-points, 4 steps) to 33 s (40 atoms, 8 k-points, 6 steps) on 16 vCPUs, summing to 2.2 min.", "r²SCAN+rVV10 relaxation in a fixed cell, 2 runs (8 atoms, 16 k-points, cell with vacuum, 4 steps): 9 to 11 s each on 4 vCPUs (AMD EPYC).", "r²SCAN+rVV10 single point, 4 runs (10 k-points, cell with vacuum): from 13 s to 21 s (both of those: 24 atoms) on 16 vCPUs (AMD EPYC), summing to 66 s.", "r²SCAN+rVV10 single point, 11 runs: from 5 s (8 atoms, 25 k-points, cell with vacuum) to 25 s (24 atoms, 9 k-points, cell with vacuum) on 4 vCPUs (AMD EPYC), summing to 1.9 min.", "r²SCAN+rVV10 single point with band energies, 4 runs (cell with vacuum): from 5 s (16 atoms, 25 k-points, bands at 16 k-points) to 43 s (40 atoms, 10 k-points, bands at 24 k-points) on 16 vCPUs (AMD EPYC), summing to 93 s.", "r²SCAN+rVV10 single point with band energies, 2 runs (8 atoms, bands at 1 k-point): 5 s (50 k-points) and 5 s (49 k-points) on 4 vCPUs (AMD EPYC).", "HSE06 single point with band energies (8 atoms, 50 k-points, bands at 4 k-points): 42 s on 16 vCPUs (Intel Xeon).", "HSE06 single point, 4 runs (cell with vacuum): from 9 s (8 atoms, 9 k-points) to 49 s (24 atoms, 9 k-points) on 16 vCPUs (AMD EPYC), summing to 94 s.", "Together these used 3.5 vCPU-hours.", "These runs were for 4 cuts of its faces together."]}}